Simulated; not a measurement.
{"formula": "Ba2BiO4", "space_group": "C2", "property": "piezoelectric response", "method": {"name": "r²SCAN, from the Berry phases and stresses of strained cells, the Born charges and the vibrations at Γ, at 0 K", "program": "dft", "known_error": "In our tests of r²SCAN on three crystals like wurtzite, d₃₃ was 2 to 20% from the measured one, and a soft crystal's coefficients, or those whose electrons' and atoms' parts largely cancel, can be much further off."}, "notes": ["The coefficients are the independent ones of one domain, in Voigt's notation, with x along a and y in the plane of a and b. e is for a held strain, and d for a free crystal.", "The remaining notes are on the crystal's structure and ground state.", "The ground state's two gaps alone don't show whether spin–orbit coupling has inverted the bands."], "caution": "Some of these results are doubtful; see the notes after them.", "structure": {"cell": {"a": 27.573, "b": 6.209, "c": 6.211, "beta": 103}, "sites": [["Ba", "4c", 0.0516, 0, 0.2902], ["Ba", "4c", 0.0522, 0.5297, 0.8173], ["Ba", "4c", 0.1984, 0.0335, 0.4581], ["Ba", "4c", 0.1993, 0.5081, 0.9323], ["Bi", "4c", 0.125, 0.0197, 0.8742], ["Bi", "4c", 0.1251, 0.5166, 0.3774], ["O", "4c", 0.041, 0.5565, 0.2634], ["O", "4c", 0.0452, 0.9921, 0.8257], ["O", "4c", 0.1135, 0.258, 0.6217], ["O", "4c", 0.1252, 0.2604, 0.1154], ["O", "4c", 0.125, 0.7772, 0.6348], ["O", "4c", 0.1342, 0.779, 0.1231], ["O", "4c", 0.2045, 0.0532, 0.9211], ["O", "4c", 0.2112, 0.467, 0.5213]], "relaxed_in": "r²SCAN", "starting_structure": "a guess, made by putting other elements into another crystal's structure, and relaxing or resizing it with learned potentials"}, "values": {"largest_longitudinal_e_C_per_m2": 0.2, "largest_longitudinal_d_pC_per_N": 2.7, "largest_shear_d_pC_per_N": 3.3, "size_of_hydrostatic_d_pC_per_N": 0.9, "largest_longitudinal_g_mV_m_per_N": 10.3, "largest_thickness_coupling_k2_percent": 0.1, "largest_shear_thickness_coupling_k2_percent": 0.1, "largest_clamped_film_e31f_C_per_m2": 0.14, "largest_harvesting_figure_GPa": 0.1, "e_C_per_m2": {"e14": 0.07, "e16": -0.06, "e21": 0.01, "e22": -0.2, "e23": -0.01, "e25": -0.02, "e34": 0.04, "e36": -0.08}, "d_pC_per_N": {"d14": 1.1, "d16": -1.4, "d21": 0.7, "d22": -2.7, "d23": 1.1, "d25": -0.8, "d34": 0.6, "d36": -1.9}, "elastic_constants_GPa": {"C11": 164, "C12": 64.3, "C13": 63.6, "C22": 121, "C23": 71.6, "C33": 122, "C44": 55.0, "C55": 40.4, "C66": 40.3, "C15": 4.4, "C25": -3.0, "C35": 2.5, "C46": -5.3}}, "ground_state": {"method": "r²SCAN", "program": "dft", "energy_above_hull_meV_per_atom": 0, "magnetic_order": "none"}, "notes_on_the_results": {"notes": ["The longitudinal e is largest in size along b, at −0.20 C/m². Of that, 0.00 comes from the electrons with the atoms held, and −0.20 from the atoms' shifts, to which the vibration at 73 cm⁻¹ (65% Ba, 18% Bi and 17% O, by kinetic energy) gives −0.15.", "A plate's most nearly longitudinal thickness vibration has a coupling k² of up to 0.1%, with the plate's normal along b. Along it, the static permittivity with the cell held is 29.2, and the stiffness against stretching is 121 GPa. A shear thickness vibration's k² is up to 0.1%, with the normal along (x, y, z) = (−0.26, 0.86, 0.44). Its motion is along (x, y, z) = (−0.32, −0.61, 0.73), with an e of 0.09 C/m² in size and a stiffness at zero field of 31.2 GPa. The static permittivity along that normal is 28.9.", "In a film that its substrate holds in the plane, the transverse coefficient e₃₁,f, which is the charge on its faces for a stretch in the plane, is up to 0.14 C/m² in size, with the film's normal along (x, y, z) = (0.26, 0.44, 0.86). With that normal, e₃₁,f is −0.14 C/m² for a stretch along (x, y, z) = (0.33, 0.80, −0.51), against +0.06 for one across that. Of the −0.14, −0.01 comes from the electrons with the atoms held, and −0.13 from the atoms' shifts, to which the vibration at 149 cm⁻¹ (45% O, 44% Bi and 11% Ba, by kinetic energy) gives −0.08. The harvesting figure e₃₁,f²/ε is up to 0.1 GPa, with the normal along (x, y, z) = (0.51, 0.33, 0.80), where the film's relative permittivity is 28.6.", "In size, the largest longitudinal d is 2.7 pC/N, along b. The largest voltage coefficient g of a plate with electrodes on its faces, which is d over the free crystal's permittivity, both along its normal, is 10.3 mV m/N, along b. The largest shear coefficient of any cut is 3.3 pC/N in size, with the field along (x, y, z) = (−0.08, 0.82, 0.56), and the shear in a plane that contains the field. The hydrostatic coefficient, which is the polarisation that an equal pressure on all sides gives, is 0.9 pC/N in size. For a field along the polar axis, in whichever sense gives the larger result, the least of the three principal strain coefficients is −1.3 pC/N.", "Spin–orbit coupling may invert the bands, and these values, which leave it out, could then be far off.", "The remaining notes are on the crystal's structure and ground state.", "The crystal's relaxation began in space group P1 with 28 atoms in the primitive cell, and ended within 0.03 Å of the higher symmetry of space group C2.", "In r²SCAN, a gap as narrow as this crystal's is often half the real one, or less."]}, "run_times": {"this_property": ["r²SCAN DFPT Γ-point phonons, permittivity and Born charges with their ground state (28 atoms, 50 k-points, 320-point k-mesh for the field's response in a reduced basis): 2.4 h on 16 vCPUs (AMD EPYC).", "r²SCAN single point with Berry-phase polarisation, 13 runs (28 atoms, 256 k-points): 5.1 to 7.1 min each on 16 vCPUs (AMD EPYC), summing to 76 min.", "Together these used 59 vCPU-hours."]}}